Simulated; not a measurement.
{"formula": "RbLiZnH4", "space_group": "P2_1/m", "property": "effective masses", "method": {"name": "r²SCAN without spin–orbit coupling or phonons, as the bare bands' conductivity masses, averaged over each edge's carriers at 300 K", "program": "The DFT code and BoltzTraP2 26.3.1", "known_error": "We have no test on bands as narrow as its holes', whose masses depend strongly on the functional, and whose real carriers often hop as small polarons, while in our tests the electrons' masses of 12 semiconductors were 8% off HSE06's."}, "notes": ["A carrier's mass is the harmonic mean over directions.", "The distance to the next band is the least at one k-point, among the states within 0.1 eV of the edge.", "Coordinates of k are in the reciprocal axes of the conventional cell.", "The remaining notes are on the crystal's structure and ground state.", "The gap in r²SCAN is typically 20 to 30% too narrow, by our tests."], "structure": {"cell": {"a": 4.838, "b": 5.635, "c": 7.549, "beta": 105.06}, "sites": [["Rb", "2e", 0.2327, 0.25, 0.1339], ["Li", "2e", 0.8488, 0.25, 0.5022], ["Zn", "2e", 0.371, 0.25, 0.6974], ["H", "2e", 0.4779, 0.25, 0.5128], ["H", "2e", 0.6208, 0.25, 0.8866], ["H", "4f", 0.1524, 0.0186, 0.6849]], "relaxed_in": "r²SCAN", "starting_structure": "a calculated one from the Alexandria database"}, "values": {"electron_mass_mₑ": 0.91, "electron_masses_by_direction_mₑ": {"at 14° from c": 0.77, "along b": 0.82, "at 14° from the normal to the bc plane": 1.3}, "electron_density_of_states_mass_mₑ": 1.7, "effective_density_of_conduction_states_at_300_K_per_cm3": 5.4e+19, "conduction_bottom_at": "near k = (0.27, 0.01, −0.05)", "distance_to_the_next_conduction_band_eV": 0.16, "hole_mass_mₑ": 3.9, "hole_masses_by_direction_mₑ": {"along b": 1.8, "at 13° from [10−1]": 7.6, "at 13° from [101]": 12}, "hole_density_of_states_mass_mₑ": 6.5, "effective_density_of_valence_states_at_300_K_per_cm3": 4.2e+20, "valence_top_at": "zone-boundary point k = (0, 0, 0.5)", "distance_to_the_next_valence_band_eV": 0.0}, "ground_state": {"method": "r²SCAN", "program": "dft", "energy_above_hull_meV_per_atom": 17, "magnetic_order": "none"}, "run_times": {"this_property": ["r²SCAN single point with band energies, 5 runs (14 atoms, 54 k-points): from 8 s (bands at 84 k-points) to 16 s (bands at 286 k-points) on 16 vCPUs (Intel Xeon), summing to 56 s.", "r²SCAN single point with band energies (14 atoms, 54 k-points, bands at 1 k-point): 11 s on 4 vCPUs (Intel Xeon).", "BoltzTraP2, band interpolation and Boltzmann transport (14 atoms, 6 bands, 588 irreducible k-points): 6 s on 4 vCPUs (AMD EPYC).", "Together these used 16 vCPU-minutes."]}}